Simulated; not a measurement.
{"series": "CH3C(CH3)CH3* → CH3C(CH2)CH3* + H* on tetragonal WSi₂(112)", "what_changes": "the layer that covers the face", "about": "These values are gathered from the members' own records, and the series may have further members that aren't given here. A pair of members is compared in the methods that have both. The methods disagree on it if two put it in opposite orders, each by more than any stated margin, and it's otherwise too close to tell if one is within that margin. Signs are counted likewise. A percentage is null where the mean size is within the margin. Agreement between methods doesn't show that they're right.", "quantities": [{"quantity": "the top above the reactants, in eV", "methods_and_checks": ["Plane-wave PAW DFT. rev-vdW-DF2 made the structures and vibrations, from starts that learned potentials proposed, and r²SCAN+rVV10, optB88-vdW and RPBE are single points on those structures. optB88-vdW is close kin to rev-vdW-DF2, so their agreement shows little. RPBE has no dispersion, so it binds large fragments too weakly, to the slab and to each other. A star marks what is adsorbed. Energies are electronic, with no zero-point energy unless they say so. PET-MAD ran with D3 dispersion. A covered cell keeps its whole layer, and no barrier to getting through that is counted. Against 15 barriers of small molecules on Ru, Rh, Ir and NiAl, derived from measurements (three are those of functionals that match molecular beams, one of them RPBE), the mean absolute error was 0.41 eV (46% of the mean size) in rev-vdW-DF2, 0.50 (55%) in r²SCAN+rVV10, 0.35 (39%) in optB88-vdW and 0.16 (18%) in RPBE. On average rev-vdW-DF2 put the 7 from the gas 0.56 eV (77%) too low, the 5 splittings on the surface 0.29 eV (31%) too low and the 3 recombinations 0.28 eV (22%) too high. In rev-vdW-DF2, 29 differences between them of over 0.2 eV (0.87 on average) were 58% off, and 86% had the right sign. So rev-vdW-DF2 missed our pass mark (0.2 eV and 25%, with differences under 50% off and 85% right in sign). RPBE met it. Trends between faces are barely tested. No measured case had a halogen, a precursor or a large ligand, or was on Mo or a silicide. That check is of clean faces. Among spectators only two values were checked, water's binding among O on Ru and CO's barrier to burning among O on Rh (with 0.44 of a layer, against the measured 0.5), and the mean absolute error was 0.18 eV (20% of the mean size) in rev-vdW-DF2, 0.33 (37%) in r²SCAN+rVV10, 0.18 (21%) in optB88-vdW and 0.27 (30%) in RPBE. These are too few for a pass."], "members": [{"member": "none", "rev-vdW-DF2": 1.76, "r²SCAN+rVV10": 1.85, "optB88-vdW": 1.87, "RPBE": 1.98}, {"member": "N*, 9 in the cell, or 7.2 a nm²", "note": "Its own record lists doubts.", "rev-vdW-DF2": 1.69, "r²SCAN+rVV10": 1.86, "optB88-vdW": 1.65, "RPBE": 1.74}, {"member": "Si*, 18 in the cell, or 14.5 a nm²", "note": "Its own record lists doubts. ", "rev-vdW-DF2": 1.75, "r²SCAN+rVV10": 1.94, "optB88-vdW": 1.72, "RPBE": 1.81}], "agreement": {"margin": 0.05, "all methods but RPBE": {"on_each_member's_sign": {"agree": 3, "disagree": 0}, "on_each_pair's_order": {"agree": 1, "disagree": 1, "too_close_to_tell": 1}}, "all methods": {"on_each_member's_sign": {"agree": 3, "disagree": 0}, "on_each_pair's_order": {"agree": 1, "disagree": 1, "too_close_to_tell": 1}}, "r²SCAN+rVV10 against rev-vdW-DF2": {"on_each_member's_sign": {"agree": 3, "disagree": 0}, "on_each_pair's_order": {"agree": 1, "disagree": 0, "too_close_to_tell": 2}, "mean_difference": 0.15, "mean_absolute_difference_as_percent_of_the_mean_size": 8.7, "mean_absolute_difference_in_changes_between_members_as_percent_of_their_mean_size": null}, "optB88-vdW against rev-vdW-DF2": {"on_each_member's_sign": {"agree": 3, "disagree": 0}, "on_each_pair's_order": {"agree": 2, "disagree": 0, "too_close_to_tell": 1}, "mean_difference": 0.0133, "mean_absolute_difference_as_percent_of_the_mean_size": 3.5, "mean_absolute_difference_in_changes_between_members_as_percent_of_their_mean_size": null}, "RPBE against rev-vdW-DF2": {"on_each_member's_sign": {"agree": 3, "disagree": 0}, "on_each_pair's_order": {"agree": 2, "disagree": 0, "too_close_to_tell": 1}, "mean_difference": 0.11, "mean_absolute_difference_as_percent_of_the_mean_size": 6.3, "mean_absolute_difference_in_changes_between_members_as_percent_of_their_mean_size": null}}}]}